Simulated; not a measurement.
{"formula": "Ac2Pa2O7", "space_group": "Fd-3m", "property": "magnetic ground state among collinear orders", "method": {"name": "r²SCAN", "program": "dft", "known_error": "On compounds of Ce, Yb and the actinides in our tests, it told rightly whether a magnet has a net moment or is an antiferromagnet in 29 of 41, and gave moments to 30 of 43 that have no magnetic order."}, "notes": ["The values leave out spin–orbit coupling.", "Few compounds of Pa have been made, so a missing competing phase is likelier than usual.", "The ground state's two gaps alone don't show whether spin–orbit coupling has inverted the bands.", "Where empty 5f levels set the gap, that in r²SCAN can be far narrower than a hybrid functional's, and we haven't tested it against measurement.", "With spin–orbit coupling a gap in r²SCAN is usually too narrow, unless the bands are inverted, so it needn't be nearer the real one than the gap without."], "values": {"magnetic_order": "none", "kind_of_order_is_decided_in_this_method": true, "net_moment_μB_per_formula_unit": 0.0}, "structure": {"origin_choice": 2, "cell": {"a": 11.33}, "sites": [["Ac", "16c", 0, 0, 0], ["Pa", "16d", 0.5, 0.5, 0.5], ["O", "8a", 0.125, 0.125, 0.125], ["O", "48f", 0.4054, 0.125, 0.125]], "relaxed_in": "r²SCAN", "starting_structure": "a calculated one from the Alexandria database"}, "ground_state": {"method": "r²SCAN", "program": "dft", "energy_above_hull_meV_per_atom": 0}, "notes_on_the_results": {"notes": ["No moments survive from a start with parallel spins."]}}